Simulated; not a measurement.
{"material": "amorphous Ge₂₄Ga₁₂Se₆₄", "nominal_atomic_percent": {"Ga": 12.0, "Ge": 24.0, "Se": 64.0}, "how_its_cells_were_made": "A learned potential (a NEP) cooled 6 melts of about 100 atoms (starting temperature 1200 K) at 0.7 K/ps, under 0.3 GPa, and another, PET-MAD, annealed them. VASP, in r²SCAN+rVV10 without spin, then relaxed each glass's atoms and volume at 0 K. The melts were cooled under a load, which was chosen to bring six trial glasses near their measured densities. So fast a quench leaves more disorder than a real glass has, and the composition may really crystallise or unmix.", "cell": "Number 5 of 6. One cell's values scatter about the glass's.", "atoms_in_the_cell": {"Ga": 12, "Ge": 24, "Se": 64}, "structure": {"method": "A learned potential's quench, last relaxed in r²SCAN+rVV10 by our DFT code.", "cubic_cell_side_angstrom": 14.11, "positions_angstrom": {"Ga": [[8.17, 0.08, 6.69], [9.66, 10.74, 1.86], [7.76, 2.04, 3.79], [11.71, 13.51, 6.51], [2.37, 10.89, 9.43], [9.06, 6.74, 1.65], [5.5, 1.36, 11.36], [0.35, 8.32, 3.81], [5.64, 13.97, 3.86], [10.94, 13.91, 12.49], [10.74, 2.72, 6.93], [0.41, 10.58, 6.25]], "Ge": [[8.93, 11.34, 9.58], [10.42, 0.3, 9.58], [4.08, 12.27, 12.16], [2.56, 8.94, 12.48], [7.84, 7.53, 6.99], [12.2, 2.57, 0.04], [9.04, 9.4, 13.22], [8.52, 7.7, 10.64], [2.33, 5.41, 8.71], [13.08, 11.54, 3.5], [5.18, 4.51, 12.03], [5.53, 12.41, 8.91], [3.06, 2.92, 7.25], [3.5, 2.0, 13.95], [2.26, 6.67, 1.48], [6.99, 9.24, 3.51], [10.92, 6.47, 8.54], [0.02, 4.17, 2.83], [13.86, 7.0, 11.19], [2.43, 1.77, 4.41], [8.79, 4.91, 4.56], [13.07, 12.9, 0.63], [7.64, 3.15, 0.24], [2.49, 6.02, 5.11]], "Se": [[3.72, 7.05, 3.35], [8.28, 11.42, 0.04], [11.18, 12.34, 8.67], [7.26, 7.96, 12.61], [12.87, 7.7, 9.14], [7.24, 2.97, 11.68], [9.85, 13.57, 5.12], [12.2, 1.09, 10.85], [2.86, 0.68, 6.52], [3.72, 0.92, 2.71], [4.46, 4.23, 8.63], [6.86, 7.64, 1.8], [9.23, 5.11, 14.05], [3.66, 3.87, 5.05], [2.55, 7.25, 7.18], [2.22, 12.82, 10.89], [0.29, 7.92, 1.49], [0.11, 5.89, 4.69], [6.8, 8.09, 9.06], [4.88, 11.89, 4.65], [11.83, 4.81, 7.2], [3.4, 8.86, 10.31], [0.94, 3.72, 7.78], [3.54, 7.05, 13.65], [12.31, 3.8, 12.08], [10.26, 1.22, 0.19], [12.67, 6.02, 12.96], [13.82, 12.82, 5.36], [11.31, 12.71, 2.35], [5.96, 11.32, 10.98], [0.15, 10.69, 8.55], [2.05, 9.65, 4.82], [12.48, 9.51, 4.64], [10.59, 8.68, 0.82], [12.64, 1.38, 7.34], [10.05, 8.36, 7.27], [14.02, 0.98, 0.32], [1.65, 5.59, 10.95], [0.2, 9.11, 12.26], [8.88, 13.48, 11.17], [1.9, 4.29, 1.45], [3.89, 11.34, 7.64], [5.27, 10.66, 2.69], [5.22, 14.05, 13.33], [9.99, 2.81, 4.59], [10.31, 9.26, 11.2], [7.47, 0.18, 2.36], [0.61, 11.61, 1.8], [7.84, 5.16, 6.74], [8.96, 1.79, 8.35], [7.05, 4.23, 3.12], [5.1, 3.91, 0.38], [12.2, 11.9, 12.85], [3.48, 10.7, 13.83], [8.9, 10.46, 4.06], [6.18, 8.58, 5.67], [10.13, 6.65, 3.81], [7.46, 12.05, 7.5], [3.45, 2.68, 11.51], [9.56, 5.61, 10.27], [0.13, 2.17, 4.1], [5.39, 0.63, 9.09], [11.99, 4.24, 1.79], [6.39, 1.39, 5.71]]}}, "density": {"method": "The volume that VASP's r²SCAN+rVV10 gave after the learned potential's quench.", "known_error": "It was about 4% under the measured density in 32 chalcogenide glasses and films.", "g_per_cm3": 4.51}, "thermal_conductivity": {"method": "Calculated by the harmonic theory of Allen and Feldman, in r²SCAN+rVV10 without spin, by our plane-wave PAW DFT code. That relaxed the cell's atoms again at its volume, to 0.003 eV/Å, and found its force constants by perturbation theory, at 420 eV and Γ. They were interpolated to 4×4×4 wavevectors, with the long-ranged forces of the Born charges. A mode's diffusivity sums its couplings to the others by the heat flux, and we gave that sum's delta function a Gaussian's standard deviation of 0.43 meV, which is four spacings of the lower half of the modes. The modes have Bose–Einstein statistics, and the structure is frozen at every temperature. Anharmonicity, the long free paths of sound waves, any electrons' heat and a film's interfaces are left out.", "known_error": "It usually reads low, and it failed its check on changes. For about 35 chalcogenide glasses and films at room temperature, it gave a median of about 0.75 of the measured value, and 0.6 to 1.15 for eight in ten. Most bulk selenides read about 0.7, as did Ge₂Sb₂Te₅, the best-measured film, while one laboratory's films and two Te-rich glasses mostly read high. It followed the changes among bulk Ge–Ga–Se glasses, but among like tellurides it did worse than assuming none. Other temperatures are unchecked, and many such glasses soften or crystallise below 600 K.", "at_300_k_w_per_m_k": 0.182, "along_x_y_and_z_at_300_k_w_per_m_k": [0.121, 0.193, 0.232], "by_temperature_w_per_m_k": {"100 K": 0.158, "150 K": 0.171, "200 K": 0.177, "250 K": 0.18, "300 K": 0.182, "400 K": 0.184, "500 K": 0.185, "600 K": 0.185}}, "dielectric_response": {"method": "Perturbation theory in r²SCAN+rVV10 by our DFT code, on one shifted k-point, with the ions' part from the harmonic modes at Γ. One soft mode can dominate that part in a cell.", "known_error": "These weren't checked against measurements, and defect levels in a quenched cell's gap can inflate them. In 99 chalcogenide cells the electronic constant was a median 6% above that of a method in VASP, and the static one 9%. In this cell, the program warned that the k-points may be too few for this response.", "electronic_dielectric_constant": 6.94, "static_dielectric_constant": 10.7, "mean_born_charges_e": {"Ga": 2.39, "Ge": 2.44, "Se": -1.36}}, "run_times": ["r²SCAN+rVV10 relaxation, perturbation theory with a field and Allen–Feldman sums in our DFT code (100 atoms): 3,683 s on 16 vCPUs (AMD EPYC)."]}